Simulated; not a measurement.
{"formula": "SrRh2Ir", "space_group": "R-3m", "property": "magnetic ground state among collinear orders", "method": {"name": "r²SCAN", "program": "dft", "known_error": "On metals with no moment on V to Ni or in an f shell in our tests, it told rightly whether a magnet has a net moment or is an antiferromagnet in 4 of 7, gave moments to 7 of 18 that have no magnetic order, and made weak magnets' moments several times too large. Its competing phases and elements may have used any of our builds. Put on one zero, their energies agreed within 0.13 meV per atom in nine of ten, but about one magnetic run in fifty ended in another state."}, "notes": ["The moments are spins alone, and a site's is that within a sphere whose radius is about 0.4 of its atom's shortest bond.", "A label such as Ir1 counts that element's sites, in the structure's order.", "The values with spin–orbit coupling rest on a further run, with no atom moved and the spins started along c. All the others leave it out."], "caution": "Some of these results are doubtful; see the notes after them.", "values": {"magnetic_order": "ferromagnetic", "kind_of_order_is_decided_in_this_method": false, "net_moment_μB_per_formula_unit": 0.26, "magnetisation_T": 0.041, "site_moments_μB": {"Rh": 0.05, "Ir1": 0.08, "Ir2": 0.18}, "spin_polarisation_at_fermi_level_percent": -18, "with_spin_orbit": {"sizes_of_spin_moments_μB": {"Ir": 0.0}, "net_spin_moment_μB_per_formula_unit": 0.0}, "without_it_on_the_same_k_points": {"sizes_of_spin_moments_μB": {"Ir": {"from": 0.13, "to": 0.32}}, "net_spin_moment_μB_per_formula_unit": 0.48}, "list_of_orders": [{"order": "parallel spins", "energy_meV_per_magnetic_atom": -2.1}, {"order": "no moments", "energy_meV_per_magnetic_atom": 0}]}, "structure": {"cell": {"a": 5.45, "c": 25.918}, "sites": [["Sr", "3a", 0, 0, 0], ["Sr", "6c", 0, 0, 0.1408], ["Rh", "18h", 0.1598, 0.8402, 0.4125], ["Ir", "3b", 0, 0, 0.5], ["Ir", "6c", 0, 0, 0.329]], "relaxed_in": "r²SCAN", "starting_structure": "a calculated one from the Alexandria database"}, "ground_state": {"method": "r²SCAN", "program": "dft", "energy_above_hull_meV_per_atom": 89}, "notes_on_the_results": {"notes": ["By their coarse meshes of k-points, the list's energies can be several meV off.", "The polarisation is averaged over about 0.1 eV, and is negative since it favours the minority spin.", "The magnetic order is undecided, since the lowest states are too close to rank with confidence. The values are for one of them. DFT often gives a metal weak moments that the real one lacks, so this one's may not be real.", "This is the lowest state found from ten collinear starts. The list's distances and energies, per magnetic atom, are from rougher runs with fewer k-points, on the structure relaxed from parallel spins. With the full k-points, and relaxed only where that promised a gain, the best other state lies 0.9 meV per magnetic atom higher. The atoms that count as magnetic here are 2/3 of the Ir.", "Its states at the Fermi level have no value with spin–orbit coupling, since the ground state and the further runs with it and without it don't all have the same net moment, which may or may not be the coupling's doing.", "The moments vanish in a run with spin–orbit coupling, so the magnetic order that is given may exist only without it."]}}